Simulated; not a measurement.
{"formula": "NiO", "space_group": "Fm-3m", "property": "the elastic constants, and the bulk, shear and Young's moduli", "method": {"name": "small strains, starting from the crystal as relaxed in rev-vdW-DF2", "program": "VASP 6.6.1", "run_in": "rev-vdW-DF2", "as_run": ["VASP strained the relaxed crystal, in rev-vdW-DF2."], "in_general": "The cell is strained slightly along each independent direction, its atoms are relaxed, and the elastic constants are read from the stresses, in the ground state's own method and magnetic order. The moduli are Hill's means for a dense polycrystal at 0 K. They say how a perfect crystal gives at first, and nothing of when it yields or breaks. Our DFT code, VASP or ABINIT gives the forces and stresses, and our own scripts fit the constants to them. Outside our DFT code they also relax the atoms, and they correct VASP's stress for its cutoff."}, "notes": ["VASP strained the relaxed crystal, in rev-vdW-DF2."], "values": {"bulk_modulus_in_GPa": 205, "shear_modulus_in_GPa": 77, "Young's_modulus_in_GPa": 206}, "structure": {"cell": {"a": 4.162}, "sites": [["Ni", "4a", 0, 0, 0], ["O", "4b", 0.5, 0.5, 0.5]], "relaxed_in": "rev-vdW-DF2", "starting_structure": "a measured one from the Crystallography Open Database"}, "notes_on_the_results": {"notes": ["Elastic constants in GPa (atoms relaxed under strains of about 1%, averaged over magnetic domains): C₁₁ = 366, C₁₂ = 125, C₄₄ = 57.1.", "A polycrystal, by Hill's mean: bulk modulus 205 GPa, shear modulus 77.4 GPa, Young's modulus 206 GPa, Poisson's ratio 0.33."]}, "run_times": {"this_calculation": ["The learned potential PET-OMat, finite-difference Hessian to precondition DFT's relaxation, 5 runs (4 atoms): 1 to 2 s each on 4 vCPUs (AMD EPYC), summing to 7 s.", "VASP, rev-vdW-DF2 relaxation in a fixed cell for the elastic constants, 5 runs (4 atoms, 1,372 k-points, spin-polarised, 1 step): 92 s to 2.0 min each on 16 vCPUs (AMD EPYC), summing to 9.1 min.", "Together these used 2.4 vCPU-hours."]}}